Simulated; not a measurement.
{"formula": "CsCeIn2I6", "space_group": "R3", "property": "effective masses", "method": {"name": "r²SCAN+U without spin–orbit coupling or phonons, as the bare bands' conductivity masses, averaged over each edge's carriers at 300 K", "program": "The DFT code and BoltzTraP2 26.3.1", "known_error": "We have no test on magnets or on bands as narrow as its electrons', whose masses depend strongly on the functional and the U, and whose real carriers often hop as small polarons."}, "notes": ["A carrier's mass is the harmonic mean over directions.", "The distance to the next band is the least at one k-point, among the states within 0.1 eV of the edge.", "A density-of-states mass is that of one band with both spins which would hold as many carriers.", "Spin–orbit coupling on its heavy atoms can change the masses markedly.", "The moments are held in their order, which a real crystal may have lost at 300 K. Another order, even of nearly the same energy, can halve or double a heavy mass.", "Values are capped at 50 mₑ. A heavier mass is only rough, and the interpolation's noise can make it far too light.", "These masses can depend strongly on the U, and with the same U two codes differed by a quarter in one of our tests. Real carriers in such a crystal may hop as small polarons, which are left out.", "Coordinates of k are in the reciprocal axes of the conventional cell.", "The remaining notes are on the crystal's structure and ground state.", "The ground state leaves out spin–orbit coupling, which may narrow its gap.", "In our tests on UO₂, CeO₂ and CeF₃, the gap in r²SCAN+U was about 1 to 3 eV too narrow (against the measured gaps in Chen and Kaltsoyannis, J. Phys. Chem. C 126, 11426, 2022; Lukens et al., Chemical Science, 2023; and Itoh et al., Journal of Luminescence, 2009).", "r²SCAN+U can choose the wrong magnetic order, or give one to a crystal that really has none."], "caution": "Some of these results are doubtful; see the notes after them.", "structure": {"cell": {"a": 8.74, "c": 23.256}, "sites": [["Cs", "3a", 0, 0, 0], ["Ce", "3a", 0, 0, 0.4814], ["In", "3a", 0, 0, 0.2896], ["In", "3a", 0, 0, 0.8059], ["I", "9b", 0.0128, 0.3088, 0.5546], ["I", "9b", 0.027, 0.6088, 0.0608]], "relaxed_in": "r²SCAN+U (U = 1 eV on Ce)", "starting_structure": "a calculated one from the Alexandria database"}, "values": {"electron_mass_mₑ": "over 50", "electron_masses_by_direction_mₑ": {"in the ab plane": "over 50", "along c": "over 50"}, "electron_density_of_states_mass_mₑ": 29, "effective_density_of_conduction_states_at_300_K_per_cm3": 3.9e+21, "conduction_bottom_at": "near k = (0.13, 0.2, 1.33)", "distance_to_the_next_conduction_band_of_its_spin_eV": 0.0, "distance_to_the_conduction_bottom_of_the_other_spin_eV": 0.89, "hole_mass_mₑ": 0.74, "hole_masses_by_direction_mₑ": {"in the ab plane": 0.69, "along c": 0.85}, "hole_density_of_states_mass_mₑ": 0.63, "effective_density_of_valence_states_at_300_K_per_cm3": 1.3e+19, "valence_top_at": "Γ", "distance_to_the_next_valence_band_of_its_spin_eV": 0.55, "distance_to_the_valence_top_of_the_other_spin_eV": 0.01}, "ground_state": {"method": "r²SCAN+U", "program": "dft", "energy_above_hull_meV_per_atom": 39, "magnetic_order": "ferromagnetic", "kind_of_order_is_decided_in_this_method": false}, "notes_on_the_results": {"notes": ["Electrons, whose edge lies at a point near k = (0.13, 0.2, 1.33): 610 mₑ in the ab plane and 870 along c, with a harmonic mean of 680. Their density-of-states mass, that of one band with both spins which would hold as many carriers as all their valleys do, is 29.0 mₑ. At the edge's own wavevector, the next band of its spin lies 0.01 eV higher. Among the states within 0.1 eV of the edge, that vertical distance falls to zero. The other spin's edge lies about 0.89 eV higher.", "HSE06 puts the conduction bottom at zone-boundary point k = (0.5, 0, 0.5), so the electrons' masses may differ from these.", "The gap of these bands, 1.46 eV, is well under HSE06's, 2.85, so their edges may be other states than the real ones, or have other shapes.", "The conduction band may be cerium's 4f, which r²SCAN misplaces.", "The remaining notes are on the crystal's structure and ground state.", "The magnetic order is undecided, since the lowest states are too close to rank with confidence. The spins lie 8.7 Å or more apart and hardly couple, so they would be paramagnetic at all but the lowest temperatures."]}, "run_times": {"this_property": ["r²SCAN+U single point with band energies, 6 runs (10 atoms, 108 k-points, spin-polarised): from 83 s (bands at 58 k-points) to 7.1 min (bands at 320 k-points) on 16 vCPUs, summing to 24 min.", "BoltzTraP2, band interpolation and Boltzmann transport (10 atoms, 5 bands, 145 irreducible k-points): 3 s on 4 vCPUs (Intel Xeon).", "Together these used 6.5 vCPU-hours."]}}